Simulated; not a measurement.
{"formula": "AgCuF4", "space_group": "C2/c", "property": "effective masses", "method": {"name": "r²SCAN without spin–orbit coupling or phonons, as the bare bands' conductivity masses, averaged over each edge's carriers at 300 K", "program": "The DFT code and BoltzTraP2 26.3.1"}, "notes": ["A carrier's mass is the harmonic mean over directions.", "The distance to the next band is the least at one k-point, among the states within 0.1 eV of the edge.", "Coordinates of k are in the reciprocal axes of the conventional cell."], "caution": "Some of these results are doubtful; see the notes after them.", "values": {"electron_mass_mₑ": 2.0, "electron_masses_by_direction_mₑ": {"along b": 1.0, "at 5° from the normal to the ab plane": 2.6, "at 5° from a": 7.1}, "electron_density_of_states_mass_mₑ": 3.2, "effective_density_of_conduction_states_at_300_K_per_cm3": 1.4e+20, "conduction_bottom_at": "Γ", "distance_to_the_next_conduction_band_eV": 0.0, "hole_mass_mₑ": 6.6, "hole_masses_by_direction_mₑ": {"at 6° from the normal to the ab plane": 4.1, "at 6° from a": 9.0, "along b": 10}, "hole_density_of_states_mass_mₑ": 16, "effective_density_of_valence_states_at_300_K_per_cm3": 1.6e+21, "valence_top_at": "near k = (0.01, 0.91, 0.44)", "distance_to_the_next_valence_band_eV": 0.0}, "structure": {"cell": {"a": 6.941, "b": 10.234, "c": 5.447, "beta": 128.62}, "sites": [["Ag", "4e", 0, 0.1324, 0.25], ["Cu", "4e", 0, 0.61, 0.25], ["F", "8f", 0.1533, 0.2689, 0.6886], ["F", "8f", 0.2112, 0.4896, 0.2959]], "relaxed_in": "r²SCAN", "starting_structure": "a calculated one from the Alexandria database"}, "ground_state": {"method": "r²SCAN", "program": "dft", "energy_above_hull_meV_per_atom": 76, "magnetic_order": "none"}, "notes_on_the_results": {"notes": ["The valence band comes within 0.02 eV of its top at a point near k = (0.02, 0.67, 0.39) too.", "HSE06 puts the valence top near k = (0.2, 0, −0.5), so the holes' masses may differ from these.", "The gap of these bands, 0.41 eV, is well under HSE06's with spin–orbit coupling, 1.17, but HSE06 can overstate the gaps of such compounds, so either may be the nearer.", "The remaining notes are on the crystal's structure and ground state.", "Another structure of this formula, one built by analogy with a form of AgAuF₄, in space group I4/mcm, lies 28 meV per atom below the crystal.", "In r²SCAN, a gap as narrow as this crystal's is often half the real one, or less."], "on_the_method": {"known_error": "We have no test on bands as narrow as its holes', whose masses depend strongly on the functional, and whose real carriers often hop as small polarons."}}, "run_times": {"this_property": ["r²SCAN single point with band energies, 5 runs (12 atoms, 175 k-points): from 9 s (bands at 103 k-points) to 13 s (bands at 320 k-points) on 16 vCPUs (AMD EPYC), summing to 55 s.", "r²SCAN single point with band energies (12 atoms, 175 k-points, bands at 1 k-point): 13 s on 4 vCPUs (AMD EPYC).", "BoltzTraP2, band interpolation and Boltzmann transport (12 atoms, 8 bands, 625 irreducible k-points): 10 s on 4 vCPUs (AMD EPYC).", "Together these used 16 vCPU-minutes."]}}